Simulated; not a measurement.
{"formula": "Ni3Ga4", "space_group": "Ia-3d", "property": "a calculation that gave no result", "of": {"calculation": "the Boltzmann equation for a metal", "settings": {"spin-orbit": false, "functional": "PBEsol"}}, "method": {"name": "An attempt at harmonic phonons and their coupling to the electrons by linear response in PBEsol, without spin–orbit coupling, and then at the Boltzmann equation", "program": "dft"}, "structure": {"cell": {"a": 11.339}, "sites": [["Ni", "48g", 0.125, 0.3675, 0.8825], ["Ga", "16a", 0, 0, 0], ["Ga", "48f", 0.0119, 0, 0.25]], "relaxed_in": "r²SCAN", "starting_structure": "a measured one from the Crystallography Open Database"}, "ground_state": {"method": "r²SCAN", "program": "dft", "energy_above_hull_meV_per_atom": 13, "magnetic_order": "none"}, "notes_on_the_results": {"notes": ["No value is given. The calculation needed more memory than a run is given here. For the linear response, the crystal was first relaxed again in PBEsol, where its volume is 0.6% smaller. It's in PBEsol since the DFT code's linear response in r²SCAN could have outlasted the time that we give a run."]}, "run_times": {"this_calculation": ["PBEsol single point (56 atoms, 3×3×3 k-mesh): 21 s on 4 vCPUs (AMD EPYC).", "PBEsol single point (56 atoms, 5×5×5 k-mesh): 18 s on 16 vCPUs (AMD EPYC).", "PBEsol relaxation (56 atoms, 4×4×4 k-mesh, 5 steps): 26 s on 16 vCPUs (AMD EPYC).", "PBEsol DFPT electron–phonon coupling with its ground state, Boltzmann resistivity and Eliashberg equations, out of memory (56 atoms, 54 k-points, 2-point q-mesh): 98 min on 60 vCPUs (Intel Xeon).", "Together these used 98 vCPU-hours."]}}